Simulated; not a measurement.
{"step": "H in the O vacancy + H on a nearby anion → the vacancy + H₂, in a cell of charge +2", "site": "a vacancy of O", "place": "0.0 Å into the amorphous HfO₂ from interface 1, amorphous In₂O₃ under amorphous HfO₂", "stack": "amorphous HfO₂ on amorphous In₂O₃", "series": ["the reactions of one O vacancy (at O113, a vacancy of O) in a stack of amorphous HfO₂ on amorphous In₂O₃, by the reagent", "the step H in the O vacancy + H on a nearby anion → the vacancy + H₂, in a cell of charge +2, at the O vacancy of amorphous HfO₂ in a stack of amorphous HfO₂ on amorphous In₂O₃, by its depth at interface 1, amorphous In₂O₃ under amorphous HfO₂"], "model": "The clean cell has 250 atoms and is 11.0 × 11.0 Å in the plane. It repeats 14 Å of amorphous In₂O₃ and 12 Å of amorphous HfO₂, with no vacuum. The periodic stack has 14 Å of amorphous In₂O₃ and 12 Å of amorphous HfO₂, with two abrupt interfaces and no hydrogen. Both glasses were melted and quenched together, with walls to keep their cations from mixing, on the learned potential NEP89, and then annealed on the learned potential PET-MAD, while a restraint kept the layers from polarising along the normal. This one was chosen from 8 that r²SCAN relaxed, by their energies, gaps, built-in fields and odd coordinations. r²SCAN aged it by keeping whichever of 420 local disturbances lowered it without ordering the glass further, and relaxed its atoms and its period at a fixed area. It is one model of many possible local structures.", "method": "Plane-wave PAW DFT in our DFT code, with waves that fade out about a cutoff of 510 eV and end at 561, the one k-point (¼, ¼, ¼) and 0.01 eV of Gaussian smearing. A model of springs sketched routes for this step, with its possible partners and the sides from which they meet. A learned potential followed those, and proposed 2 routes. The meta-GGA r²SCAN took a single point at each one's top, and relaxed the ends of each, with all atoms free in a fixed lattice. It ran a climbing-image nudged elastic band of five inner images on 2 of them, and the one with about the lowest top is given, with a preference for the named bonds and for low ends. The screened hybrid HSE06 then relaxed that route's ends and band again. The values in the double range-separated hybrid HISS are single points on HSE06's structures. A charge's periodic images are removed by this study's own solution of Komsa and Pasquarello's model for layered dielectrics. A band edge is the bulk's in the same functional, lined up by the potential in its layer. Every functional's start, top and end were solved with a search for lower electronic states. This is one step at one site of one model, and another mechanism can be lower. The energies have no vibrations, tunnelling or temperature.", "known_errors": "Against 10 measured activation energies of H₂'s reaction with dangling bonds and of the H's loss, with zero-point terms, HSE06 was 0.35 eV off on average (16% of their size). That missed our marks, but beat predicting no change between like cases. The others' mean misses were: HISS 0.36 eV (17%), r²SCAN 0.39 eV (18%). At the Si and Ge of a channel, its barriers counted from H₂ in the gas were on average 0.33 eV too low (21%), and its energies to free an H atom 0.48 eV too high (18%). Some of the measured barriers count from H₂ dissolved in the oxide, which could move that first error by 0.1 eV (6%) either way. Those are all in Si, SiGe, SiC or SiO₂, and no other material's, passivant's or step's energy was checked. In 162 cases drawn at random, a wider search from another seed found a top over 0.1 eV lower in r²SCAN for 11, by up to 1.05 eV (65% of its barrier). In 124 cases, VASP's r²SCAN barrier on the same structures differed by 0.01 eV on average (0.9%).", "notes": ["In r²SCAN the program warned that an end may lie above its minimum, which would make the barrier from it too low.", "In r²SCAN an atom over 5 Å away moves by over 0.4 Å between the ends, so the energies may include a change in the stack itself.", "The two paths differ in whether In2–O79, In8–O239, In17–O126, In8–O115, Hf139–H252, In8–O64, In13–O174, In17–O57, In38–O126 and In38–O225 change, so some of the functionals' spread may come from that.", "HSE06's start relaxed to another structure than r²SCAN's, with an atom over 0.7 Å away, so their reaction energies and the barriers from there can't be compared."], "conventions": "The reaction energy is the end's less the start's. Each is this route's own local minimum, with the reactants or the products side by side, and their lowest form can lie well under it. Atoms keep their numbers in the clean stack, but for added ones and the site's own H, which follow those, and z runs across the layers. Each near atom is given in one periodic image, so a bond may cross the cell's edge. An IAO charge is an atom's charge in our DFT code's intrinsic atomic orbitals. This thin cell's gap is wider than the bulk's, so it can hold a carrier on atoms that it would leave in a thick layer.", "bonds_in_HSE06": {"broken": ["In29–O116", "Hf142–H251", "Hf156–H251", "O250–H252"], "formed": ["In8–O115", "Hf139–O250", "Hf139–H252", "H251–H252"]}, "barrier_eV": {"HSE06": 1.15, "HISS": 1.23}, "reverse_barrier_eV": {"HSE06": 0.18, "HISS": 0.17, "r²SCAN": 0.22}, "reaction_energy_eV": {"HSE06": 0.97, "HISS": 1.06}, "agreement_of_the_functionals": "The hybrids' path and the others' join different structures, so their values can't be compared.", "paths": {"HSE06": {"distance_along_it_angstrom": [0.0, 0.7, 1.42, 2.16, 2.8, 3.64, 4.51], "uncorrected_energy_eV": [0.0, 0.06, 0.3, 0.58, 1.13, 1.0, 0.94], "lengths_angstrom": {"In8–O115": [2.76, 2.7, 2.61, 2.52, 2.5, 2.48, 2.45], "In21–H251": [2.66, 2.53, 2.41, 2.43, 2.53, 2.39, 2.33], "In29–O116": [2.47, 2.67, 2.86, 2.91, 2.89, 2.84, 2.78], "Hf139–O250": [3.12, 3.14, 3.22, 3.15, 3.13, 3.01, 2.81], "Hf139–H251": [2.32, 2.24, 2.16, 2.02, 2.05, 2.12, 2.2], "Hf139–H252": [2.51, 2.48, 2.46, 2.42, 2.23, 2.19, 2.15], "Hf142–H251": [2.25, 2.47, 2.76, 2.93, 2.89, 3.28, 3.71], "Hf156–H251": [2.22, 2.24, 2.34, 2.74, 3.04, 3.09, 3.34], "O250–H252": [1.0, 1.0, 0.97, 0.98, 1.41, 1.97, 2.45], "H251–H252": [2.71, 2.6, 2.2, 1.56, 0.88, 0.77, 0.77]}}, "r²SCAN": {"distance_along_it_angstrom": [0.0, 1.32, 2.36, 3.81, 5.1, 5.82, 6.71], "uncorrected_energy_eV": [0.0, -0.02, -0.03, 0.21, 0.81, 0.65, 0.58], "lengths_angstrom": {"In2–O79": [2.45, 2.7, 2.88, 2.91, 2.94, 2.94, 2.95], "In8–O64": [3.48, 3.04, 2.32, 2.38, 2.39, 2.39, 2.39], "In8–O239": [2.36, 2.68, 3.15, 3.04, 2.98, 2.97, 2.95], "In13–O174": [2.98, 2.66, 2.66, 2.52, 2.45, 2.44, 2.43], "In17–O57": [3.31, 2.81, 2.52, 2.46, 2.41, 2.4, 2.38], "In17–O126": [2.33, 2.45, 2.52, 2.65, 2.75, 2.77, 2.81], "In21–H251": [2.69, 2.68, 2.58, 2.29, 2.43, 2.38, 2.35], "In29–O116": [2.48, 2.47, 2.55, 2.95, 2.96, 2.92, 2.85], "In38–O126": [2.74, 2.49, 2.46, 2.36, 2.31, 2.3, 2.28], "In38–O225": [3.2, 2.43, 2.33, 2.35, 2.35, 2.34, 2.35], "Hf139–O250": [3.08, 3.1, 3.09, 3.15, 2.96, 2.9, 2.61], "Hf139–H251": [2.33, 2.31, 2.34, 2.18, 2.05, 2.13, 2.2], "Hf142–H251": [2.25, 2.25, 2.33, 3.03, 3.03, 3.31, 3.71], "Hf156–H251": [2.2, 2.22, 2.21, 2.34, 3.01, 3.03, 3.15], "O250–H252": [1.01, 1.01, 1.01, 0.98, 1.36, 1.94, 2.36], "H251–H252": [2.68, 2.69, 2.67, 2.26, 0.91, 0.77, 0.77]}}}, "hydrogen's_vibrations_in_r²SCAN": {"moving_atoms_with_all_others_held": ["H251", "H252"], "harmonic_modes_per_cm": {"start": [736, 927, 1006, 1126, 1309, 2686], "top": ["453i", 626, 1127, 1248, 1576, 2035], "end": [291, 317, 629, 892, 1207, 3957]}, "zero_point_energy_to_add_eV": {"barrier": {"H": -0.073, "D": -0.052}, "reverse_barrier": {"H": -0.042, "D": -0.03}, "reaction_energy": {"H": -0.031, "D": -0.022}}}, "rates": {"about": "Estimates as (kT/h) exp(−barrier/kT), with any zero-point term above, and with no entropy or tunnelling. They are for atoms that already lie as at that end, so the supply of a reactant isn't in them. A barrier under 0.15 eV has none, nor has a path with no top between its ends, or an end that is held or that lies over a dip. The isotope ratio is from the harmonic partition functions of the modes above. An error of 0.1 eV is a factor of 18 at 125 °C, and of 6 at 400 °C.", "forward at 125 °C": {"log10_per_second": {"HSE06": -0.7, "HISS": -1.7}, "rate_over_that_with_D_for_every_moving_H": 2.0}, "forward at 400 °C": {"log10_per_second": {"HSE06": 5.1}, "rate_over_that_with_D_for_every_moving_H": 1.7}, "reverse at 125 °C": {"log10_per_second": {"r²SCAN": 10.7}, "rate_over_that_with_D_for_every_moving_H": 2.2}, "reverse at 400 °C": {"log10_per_second": {"r²SCAN": 11.8}, "rate_over_that_with_D_for_every_moving_H": 2.0}}, "electrons_in_HSE06": {"gap of amorphous In₂O₃, eV": 2.04, "start": {"iao_charges": {"H251": -0.33, "H252": 0.36, "Hf156": 1.47, "Hf139": 1.58, "In21": 1.19, "Hf142": 1.53, "O250": -0.78}}, "top": {"iao_charges": {"H251": -0.15, "H252": 0.19, "Hf156": 1.52, "Hf139": 1.54, "In21": 1.2, "Hf142": 1.54, "O250": -0.8}}, "end": {"iao_charges": {"H251": 0.09, "H252": 0.0, "Hf156": 1.51, "Hf139": 1.55, "In21": 1.2, "Hf142": 1.53, "O250": -0.82}}}, "ends_in_HSE06": {"start": [{"atom": "H251", "bonds_angstrom": {"Hf156": 2.22, "Hf142": 2.251, "Hf139": 2.317}, "bond_angles_degrees": [96.1, 103.8, 128.9]}, {"atom": "H252", "bonds_angstrom": {"O250": 1.001}}, {"atom": "Hf156", "bonds_angstrom": {"O235": 1.952, "O55": 2.018, "O203": 2.044, "O243": 2.097, "O126": 2.117, "H251": 2.22}}, {"atom": "Hf139", "bonds_angstrom": {"O197": 1.987, "O224": 2.055, "O243": 2.072, "O237": 2.072, "O107": 2.139, "H251": 2.317}}, {"atom": "In21", "bonds_angstrom": {"O220": 2.078, "O104": 2.085, "O225": 2.099, "O130": 2.152, "O89": 2.174}}, {"atom": "Hf142", "bonds_angstrom": {"O89": 1.971, "O116": 2.081, "O55": 2.111, "O245": 2.129, "O231": 2.146, "H251": 2.251, "O250": 2.583}}, {"atom": "O250", "bonds_angstrom": {"H252": 1.001, "In29": 2.121, "Hf141": 2.223, "Hf142": 2.583}, "bond_angles_degrees": [95.7, 96.2, 99.8, 102.6, 125.8, 141.6]}], "end": [{"atom": "H251", "bonds_angstrom": {"H252": 0.774}}, {"atom": "H252", "bonds_angstrom": {"H251": 0.774, "Hf139": 2.152}, "bond_angles_degrees": [83.5]}, {"atom": "Hf156", "bonds_angstrom": {"O235": 1.916, "O55": 2.021, "O203": 2.067, "O126": 2.073, "O243": 2.103}}, {"atom": "Hf139", "bonds_angstrom": {"O197": 1.996, "O224": 2.059, "O107": 2.062, "O243": 2.114, "O237": 2.143, "H252": 2.152, "O250": 2.805}}, {"atom": "In21", "bonds_angstrom": {"O104": 2.053, "O225": 2.075, "O220": 2.101, "O130": 2.141, "O89": 2.202}}, {"atom": "Hf142", "bonds_angstrom": {"O89": 1.994, "O116": 2.029, "O245": 2.109, "O250": 2.14, "O55": 2.173, "O231": 2.18}}, {"atom": "O250", "bonds_angstrom": {"In29": 2.13, "Hf142": 2.14, "Hf141": 2.239, "Hf139": 2.805}, "bond_angles_degrees": [84.3, 104.9, 107.3, 114.0, 119.0, 125.8]}]}, "near_atoms_in_HSE06_angstrom": {"start": {"H252": [1.24, 0.77, 0.01], "H251": [-1.18, -0.41, 0.33], "O250": [1.56, -0.09, 0.42], "Hf139": [-0.87, 1.82, 0.89], "O130": [-0.71, -2.26], "Hf142": [0.1, -2.19, 0.83], "O107": [0.57, 2.08, -0.67], "O89": [-0.86, -2.68, -0.82], "In29": [2.52, -0.82, -1.33], "O197": [0.81, 1.95, 1.95], "O243": [-2.05, 0.77, 2.22], "O245": [0.57, -1.05, 2.56], "In21": [-1.59, -1.16, -2.19], "Hf141": [1.98, 0.5, 2.52], "In12": [0.43, 1.44, -2.76], "O220": [-1.67, 0.89, -2.54], "Hf156": [-2.92, -1.02, 1.57], "O116": [1.98, -2.75, 0.12], "O237": [-2.19, 2.73, -0.42], "O55": [-1.64, -2.53, 1.97], "O87": [2.66, 0.76, -2.82], "O224": [-1.48, 3.37, 2.08], "O102": [4.3, 0.19, -0.71], "O203": [-4.33, -0.06, 0.44], "In44": [0.77, -2.14, -3.87], "In3": [-3.27, 2.11, -2.09], "O201": [4.01, 0.04, 2.21], "O225": [-3.34, -2.32, -2.12], "O231": [0.6, -3.82, 2.13], "O126": [-3.73, -2.62, 0.43], "O104": [-1.24, -2.13, -4.01], "O235": [-3.63, -1.39, 3.35], "In31": [-3.11, 4.08, 0.83], "Hf163": [-2.76, -3.37, 3.7], "In8": [3.73, -2.38, -4.66], "O115": [4.13, -4.75, -3.32]}, "top, those over 0.1 Å from the start": {"H252": [0.0, 0.0, 0.0], "H251": [-0.85, 0.14, -0.19], "O250": [1.26, -0.42, 0.47], "Hf139": [-0.75, 1.95, 0.76], "O130": [0.43, -0.57, -2.38], "Hf142": [0.21, -2.29, 0.96], "O107": [0.53, 2.33, -0.82], "O89": [-0.98, -2.35, -0.63], "In29": [2.33, -0.57, -1.33], "O197": [0.93, 1.99, 1.84], "O243": [-1.96, 0.69, 1.98], "O245": [-1.12, 2.69], "In21": [-1.65, -1.06, -2.27], "Hf141": [1.91, 0.42, 2.48], "In12": [0.38, 1.6, -2.83], "O220": [-1.73, 0.99, -2.63], "O116": [1.95, -2.98, 0.21], "O237": [-2.19, 2.82, -0.47], "O87": [2.58, 0.92, -2.83], "O102": [4.21, 0.26, -0.72], "O203": [-4.43, -0.14, 0.47], "In44": [0.76, -2.04, -3.89], "O231": [0.63, -3.89, 2.31], "O126": [-3.68, -2.71, 0.47], "In8": [3.71, -2.43, -4.57], "O115": [4.08, -4.58, -3.34]}, "end, those over 0.1 Å from the start": {"H252": [-1.16, 0.12, -0.29], "H251": [-1.44, 0.62, -0.81], "O250": [1.1, -0.29, 0.55], "Hf139": [-0.64, 1.89, 0.81], "O130": [0.38, -0.56, -2.38], "Hf142": [0.2, -2.18, 0.98], "O107": [0.56, 2.32, -0.82], "O89": [-1.05, -2.25, -0.58], "In29": [2.22, -1.25], "O197": [1.03, 2.07, 1.88], "O243": [-1.9, 0.64, 1.95], "O245": [0.51, -1.11, 2.77], "In21": [-1.69, -1.1, -2.35], "Hf141": [1.92, 0.41, 2.52], "In12": [0.36, 1.62, -2.83], "O220": [-1.77, 0.97, -2.66], "Hf156": [-3.0, -1.11, 1.58], "O116": [1.95, -2.87, 0.23], "O55": [-1.65, -2.52, 2.08], "O87": [2.53, 0.93, -2.81], "O102": [4.16, 0.27, -0.7], "O203": [-4.45, -0.15, 0.46], "In44": [0.77, -2.02, -3.89], "In3": [-3.34, 2.18, -2.09], "O201": [3.92, 0.0, 2.18], "O231": [0.63, -3.87, 2.29], "O126": [-3.68, -2.73, 0.48], "In8": [3.71, -2.44, -4.55], "O115": [4.06, -4.55, -3.34]}}, "other_routes_in_r²SCAN": ["Its top lies 0.12 eV over the given one's."], "run_times": ["r²SCAN relaxation in our DFT code (250 atoms): 114 s on 16 vCPUs (AMD EPYC).", "r²SCAN single point with a search for lower states in our DFT code, 4 runs (250 to 251 atoms): 163 to 266 s each on 32 vCPUs (AMD EPYC, Intel Xeon).", "sketches of the reaction's routes from a model of springs: 7 s on 2 vCPUs (AMD EPYC).", "searches for saddles and their ends with a learned potential, and not DFT (251 atoms): 24 s on one shared H100.", "r²SCAN single point in our DFT code, 2 runs (251 atoms): 85 to 104 s each on 16 vCPUs (AMD EPYC, Intel Xeon).", "r²SCAN relaxation of a reaction's end in our DFT code, 4 runs (251 atoms): 293 to 576 s each on 16 vCPUs (AMD EPYC, Intel Xeon).", "r²SCAN elastic band in our DFT code, 2 runs (251 atoms): 1,074 to 1,191 s each on 32 vCPUs (AMD EPYC).", "HSE06 relaxation in our DFT code (250 atoms): 29 s on one H200.", "HSE06 single point with a search for lower states in our DFT code, 4 runs (250 to 251 atoms): 55 to 59 s each on one H200.", "HSE06 relaxation of a reaction's end in our DFT code, 2 runs (251 atoms): 30 to 47 s each on one H200.", "HSE06 elastic band in our DFT code (251 atoms): 175 s on one H200.", "HISS single point with a search for lower states in our DFT code, 4 runs (250 to 251 atoms): 76 to 87 s each on one H200.", "r²SCAN displacements of hydrogen in our DFT code, 3 runs (251 atoms): 716 to 790 s each on 16 vCPUs (AMD EPYC)."]}